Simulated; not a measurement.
{"formula": "RbCaGeBr5", "space_group": "C2/c", "property": "orbital make-up of the electronic states", "method": {"name": "r²SCAN+rVV10, with Löwdin's projections of the states", "program": "our DFT code", "known_error": "In our tests on 61 crystals, our DFT code and VASP agreed within 0.05 eV on a centre and 1 point on a share nine times in ten, but another choice of orbitals often changes a share by 10 to 60% of itself, and typically moves a centre by 0.1 eV, or by 0.3 for an early metal's d and 0.7 for a metal's p."}, "notes": ["Our DFT code projects the states on free atoms' orbitals, made orthogonal by Löwdin's method, and our own script averages over energy, so counts and shares are approximate.", "A shell's centre is the mean energy of the middle 80% of its filled states, over all its element's atoms, and its marks are the means around their 10% and 90% points. Its count includes its share of the bonds, so a formally empty shell has one too.", "Energies are from the valence-band top, and states are counted down to −17 eV. A shell may have gaps between its marks, so its centre is a mean and needn't be a level. Weight in a distant band can pull a mark far out, and the centre too.", "The shares of the highest filled and the lowest empty state are means over any states that are degenerate with them. Those within 0.3 eV can differ, since a flatter band nearby can outweigh that state.", "The rest of the states lies in shells that aren't named, such as most elements' outer s, or in no orbital, as between the atoms. Most metals' empty p shells aren't projected on, so their neighbours' counts and shares take in part of that weight.", "The empty d shell of Ca is projected on for the shares, and not for the counts.", "The d shell of Ca is wide enough to take in part of the neighbours' states, so its weight in the filled states can be too high.", "These states are calculated without spin–orbit coupling, which would split Br 4p and Rb 4p.", "The remaining notes are on the crystal's structure and ground state.", "The gap of a halide in r²SCAN+rVV10 is typically 25 to 35% too narrow, by our tests."], "structure": {"cell": {"a": 10.281, "b": 11.46, "c": 10.539, "beta": 114.44}, "sites": [["Rb", "4e", 0, 0.0873, 0.25], ["Ca", "4c", 0.25, 0.25, 0], ["Ge", "4e", 0, 0.4922, 0.25], ["Br", "4e", 0, 0.7891, 0.25], ["Br", "8f", 0.0264, 0.3401, 0.0839], ["Br", "8f", 0.2098, 0.0179, 0.0817]], "relaxed_in": "r²SCAN+rVV10", "starting_structure": "a calculated one from the Alexandria database"}, "values": {"filled_shells": {"Rb 4p": {"electrons_per_atom": 6.0, "centre_eV": -9.72, "lower_mark_eV": -9.8, "upper_mark_eV": -9.7}, "Ge 4s": {"electrons_per_atom": 1.9, "centre_eV": -6.0, "lower_mark_eV": -9.2, "upper_mark_eV": -0.2}, "Ge 4p": {"electrons_per_atom": 1.6, "centre_eV": null, "lower_mark_eV": null, "upper_mark_eV": -1.7}, "Br 4p": {"electrons_per_atom": 5.6, "centre_eV": -1.95, "lower_mark_eV": -3.3, "upper_mark_eV": -1.0}}, "shares_within_0.3_eV_of_the_valence_band_top_percent": {"Br 4p": 72, "Ge 4s": 21, "Ge 4p": 4, "Ca 3d": 1, "the rest": 1}, "shares_within_0.3_eV_of_the_conduction_band_bottom_percent": {"Ge 4p": 61, "Br 4p": 16, "Ca 3d": 10, "Ge 4s": 1, "the rest": 12}, "shares_of_the_highest_filled_state_percent": {"Br 4p": 74, "Ge 4s": 20, "Ge 4p": 4, "Ca 3d": 1, "the rest": 1}, "shares_of_the_lowest_empty_state_percent": {"Ge 4p": 58, "Ca 3d": 17, "Br 4p": 13, "the rest": 12}}, "ground_state": {"method": "r²SCAN+rVV10", "program": "our DFT code", "energy_above_hull_meV_per_atom": 64, "magnetic_order": "none"}, "notes_on_the_results": {"notes": ["Part of Ge 4p lies far down, among the s bands, which pull its lower mark down to −13.4 eV, and can pull its centre too, which comes out at −4.02 eV, so neither is given as a value.", "The highest energy at which Rb 4p holds most of the states is −9.65 eV, and the next band begins 2.20 eV above that."]}, "run_times": {"this_property": ["Our DFT code, r²SCAN+rVV10 single point with density of states, 2 runs (16 atoms, 48 k-points, 384-point k-mesh for the density of states): 24 to 25 s each on 16 vCPUs (AMD EPYC).", "Of these, the runs added for the analysis of the shells (methods run: r²SCAN+rVV10) used 6.7 vCPU-minutes.", "Of these, the runs added for the analysis of the band edges (methods run: r²SCAN+rVV10) used 6.4 vCPU-minutes.", "A calculation may also rest on runs that weren't added for it."]}}